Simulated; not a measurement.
{"formula": "CaCrSi4O10", "space_group": "P4/ncc", "property": "pair of antisites", "of": {"defect": "Ca and Cr on each other's sites", "charge": 0}, "method": {"name": "r²SCAN+U (U = 1 eV on Cr) supercell, relaxed in a fixed cell", "program": "dft", "known_error": "It wasn't checked against measurement; in our tests larger cells changed it by up to 0.52 eV, and may change it by more where the two atoms aren't neighbours or leave their sites."}, "notes": ["Two nearby atoms of unlike elements, from among Ca, Cr and Si, were exchanged in an antiferromagnetic supercell of 128 atoms that repeats every 10.4 Å, and all atoms were relaxed in the fixed cell.", "Only the neutral defect was calculated, though in a crystal with a gap a charged one may cost less.", "The remaining notes are on the crystal's structure and ground state.", "In our tests on oxides, the gap in r²SCAN with a U missed measured ones by 0.5 eV on average, and was about as often too wide as too narrow.", "r²SCAN+U can choose the wrong magnetic order, or give one to a crystal that really has none."], "caution": "Some of these results are doubtful; see the notes after them.", "values": {"energy_to_exchange_two_nearby_atoms_eV": 1.96}, "structure": {"origin_choice": 2, "cell": {"a": 7.389, "c": 15.155}, "sites": [["Ca", "4b", 0.75, 0.25, 0], ["Cr", "4c", 0.25, 0.25, 0.0795], ["Si", "16g", 0.0022, 0.0781, 0.3526], ["O", "8f", 0.5428, 0.4572, 0.25], ["O", "16g", 0.0004, 0.1457, 0.0815], ["O", "16g", 0.0004, 0.2043, 0.8729]], "relaxed_in": "r²SCAN+U (U = 1 eV on Cr)", "starting_structure": "a measured one from the Crystallography Open Database"}, "ground_state": {"method": "r²SCAN+U", "program": "dft", "energy_above_hull_meV_per_atom": 24, "magnetic_order": "antiferromagnetic", "kind_of_order_is_decided_in_this_method": false}, "notes_on_the_results": {"notes": ["The cheapest pair is Ca–Cr (3.89 Å), whose exchange takes 1.96 eV.", "The mean distance to the atoms that were nearest to each site goes from 2.35 to 2.22 Å with Cr on Ca's site (4 O, which end at 2.03 to 2.55 Å) and from 2.00 to 2.25 Å with Ca on Cr's site (4 O). Those atoms are each site's nearest before the swap, and needn't be so afterwards. The distances that shorten by 0.4 Å or more, to under 3.6 Å, are 1 Ca–O from 3.65 to 2.78 Å, 3 Ca–Si from 4.10 to 3.41 Å, 2 Ca–O from 3.65 to 2.90 Å, 1 Ca–Si from 4.10 to 3.52 Å, 1 Ca–O from 3.65 to 3.01 Å and 1 O–O from 3.76 to 3.18 Å. One Ca atom moves by 0.8 Å.", "The exchanged atoms' moments: Cr +3.2 μB, against +3.0 on its own site. Each is counted in a sphere whose size follows the atom's shortest bond, so part of a change can come from that. The crystal's gap in r²SCAN+U is 3.33 eV, and the swap leaves 1.0 electrons in it, about 0.3 eV above the valence band, and 1.0 empty states in it, about 2.5 eV above the valence band. Further filled levels lie up to about 0.2 eV above the valence band.", "With a U, electrons can settle in several states. Those beside the swap weren't fully searched, and no start moved an electron between atoms, so a lower state may have been missed.", "A learned potential (PET-OMat) finds the crystal itself ready to distort, which may be its own error, so DFT started from the undistorted crystal. Other minima weren't looked for, and one may be lower. Also relaxed: Cr–Si (3.23 Å), 2.95 eV higher; Ca–Si (3.17 Å), 3.12 eV higher.", "The remaining notes are on the crystal's structure and ground state.", "The lowest calculated mixture of competing phases rests on the fitted energy of Cr, with which that metal's compounds are usually off by 0.1 eV for each of its atoms, and seldom by over 0.3. Alloys and other metal-rich compounds of Cr are left out in r²SCAN+U, and one of them might lower the mixture.", "The magnetic order is undecided, since the lowest states are too close to rank with confidence.", "The gap depends on the order: in r²SCAN+U and on the same k-points, another state, with a net moment of 2.0 μB per formula unit, has a gap that is 0.14 eV narrower."]}, "run_times": {"this_property": ["The learned potential PET-OMat, relaxations of a supercell with an antisite pair (128 atoms, 3 defect positions): 3.0 min on 16 vCPUs (AMD EPYC).", "r²SCAN+U relaxation in a fixed cell, 4 runs (128 atoms, 4 k-points, spin-polarised): from 2.1 min (7 steps) to 8.3 min (13 steps) on 16 vCPUs (Intel Xeon), summing to 20 min.", "r²SCAN+U single point, 5 runs (spin-polarised): from 21 s (64 atoms, 8 k-points) to 5.0 min (128 atoms, 18 k-points) on 16 vCPUs (Intel Xeon), summing to 9.5 min.", "Together these used 8.6 vCPU-hours.", "Its runs, timed or not, include those on the perfect crystal."]}}